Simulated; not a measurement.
{"formula": "Ba3SnTa2O9", "space_group": "P-3m1", "property": "Mössbauer parameters", "of": {"nucleus": "119Sn"}, "method": {"name": "r²SCAN", "program": "dft", "known_error": "In our tests its isomer shifts missed 27 measured ones by 0.12 mm/s on average, and its splittings were typically a quarter off, and too large for tin(II)."}, "notes": ["The parameters are for atoms at rest. Velocities are for the γ ray of 23.87 keV. The splitting has the sign of eQVzz, for the excited level's tabulated quadrupole moment Q of −132 mb (Stone, IAEA, INDC(NDS)-0833, 2021).", "The isomer shift is against CaSnO₃ or SnO₂, from the density at the nucleus by a straight line that is fitted to the measured shifts of 27 sites. How well it ranks similar crystals hasn't been tested.", "Spin–orbit coupling is left out, which can move the gradients at and beside Sn and Ta. In our tests it moved some heavy elements' by next to nothing, and Bi's in Bi₂Se₃ by over half.", "The remaining notes are on the crystal's structure and ground state.", "The gap in r²SCAN is typically 20 to 30% too narrow, by our tests."], "values": {"sites": {"Sn": {"isomer_shift_mm_per_s": 4.29, "quadrupole_splitting_mm_per_s": 0.24, "Vzz_1e21_V_per_m2": -2.87, "asymmetry": 0, "Vzz_axis": "along c"}}}, "structure": {"cell": {"a": 5.918, "c": 7.633}, "sites": [["Ba", "1a", 0, 0, 0], ["Ba", "2d", "1/3", "2/3", 0.3136], ["Sn", "1b", 0, 0, 0.5], ["Ta", "2d", "1/3", "2/3", 0.8376], ["O", "3e", 0.5, 0, 0], ["O", "6i", 0.1759, 0.8241, 0.704]], "relaxed_in": "r²SCAN", "starting_structure": "a calculated one from the Alexandria database"}, "ground_state": {"method": "r²SCAN", "program": "dft", "energy_above_hull_meV_per_atom": 119, "magnetic_order": "none"}, "notes_on_the_results": {"notes": ["By Löwdin's projections, Sn's valence shell holds 1.68 s and 1.25 p electrons, of which the p orbital along the axis of Vzz holds 0.42 electrons, and the two across it 0.41 each on average. These counts move charge from anions to cations, so they compare only between sites with like neighbours, and to about 0.03 electron. In our tests an imbalance of under 0.2 electron followed the gradient poorly. In a few test crystals an s electron was worth about +3.6 mm/s of shift, and a p electron −0.4."]}, "run_times": {"this_property": ["r²SCAN single point with electric field gradients (15 atoms, 240 k-points): 13 s on 4 vCPUs (AMD EPYC).", "r²SCAN single point (15 atoms, 240 k-points): 22 s on 4 vCPUs (AMD EPYC).", "Together these used 2.3 vCPU-minutes."]}}